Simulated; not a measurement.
{"formula": "SrCaSe2", "space_group": "P4/nmm", "property": "point defect", "of": {"defect": "Br on Se's site", "site": ["Se", "2c", 0.25, 0.25, 0.3809]}, "method": {"name": "HSE06 supercell at one k-point, with the atoms held where r²SCAN+rVV10 left them after a search in PBEsol, and corrected for its size", "program": "VASP 6.6.1, with our DFT code for the band gap and the permittivities, and pydefect 0.10.1 for the correction"}, "notes": ["Charges from +1 to −1 were calculated, in a supercell of 48 atoms whose images lie 9.6 Å apart. There, at one mean-value k-point, away from Γ, VASP relaxed eleven defect structures with PBEsol, and then, with r²SCAN+rVV10, the best at each charge that the defect held. A relaxation stops, often at its first step in the second functional, once it is predicted to gain under 4 meV more in the first or 8 meV in the second, and that gain is counted. One that runs out of steps may have up to 50 meV left. The size correction (after Kumagai and Oba) uses a static permittivity of 10.7 to 11.3 by axis. Of two sites it is on the one that is lowest at a charge of +1, by 0.11 eV in PBEsol. Its other charges were started only there, and on another site its levels may differ.", "Only the nearest neighbours are listed, so longer bonds may be left out.", "The remaining notes are on the crystal's structure and ground state.", "The gap in r²SCAN+rVV10 is typically 20 to 30% too narrow, by our tests."], "caution": "Some of these results are doubtful; see the notes after them.", "structure": {"origin_choice": 2, "cell": {"a": 4.31, "c": 12.135}, "sites": [["Sr", "2c", 0.25, 0.25, 0.1284], ["Ca", "2c", 0.25, 0.25, 0.6216], ["Se", "2c", 0.25, 0.25, 0.3809], ["Se", "2c", 0.25, 0.25, 0.8688]], "relaxed_in": "r²SCAN+rVV10", "starting_structure": "a calculated one from the Open Quantum Materials Database"}, "values": {"host_band_gap_eV": 2.99, "stable_charges": [1, 0], "further_charges_may_be_stable": true, "transition_levels": [{"charges": "+1/0", "above_valence_band_eV": 2.95, "below_conduction_band_eV": 0.04, "kind": "shallow donor"}]}, "ground_state": {"method": "r²SCAN+rVV10", "program": "our DFT code", "energy_above_hull_meV_per_atom": 20, "magnetic_order": "none"}, "notes_on_the_results": {"notes": ["VASP then ran HSE06 on two of the defect's structures and on the perfect cell, with the atoms held. Those are the states that were stable in r²SCAN or might become so, and the hybrid hasn't tested any other charge. The valence-band top is the perfect cell's highest level, moved by r²SCAN's step from its k-point to the true top, and the gap of 3.0 eV is HSE06's by our DFT code.", "As the Fermi level rises through the gap, the defect's charge goes from +1 to 0. (+1/0) is shallow: no deeper state of its electron was found, and a hydrogen-like model with a calculated band mass of 0.39 free-electron masses binds it by roughly 0.043 eV. No negative state was found to be stable in the gap.", "Counting from the valence-band top, the study from r²SCAN+rVV10's energies, in the same gap, has (+1/0) shallow, about 0.043 eV from the conduction-band bottom by a hydrogen-like model.", "At a charge of +1, it has 5 Ca at 3.04 to 3.22 Å and 1 Sr at 3.17 Å, where Se had 5 Ca at 2.92 to 3.05 Å and 1 Sr at 3.06 Å.", "In HSE06 some of the charge is in a band at a charge of 0, so that state is left out.", "At a charge of −1 the extra electrons spread widely from each of the search's usual starting structures that settled in PBEsol, whose conduction band lies too low. So four distorted starting structures were relaxed again at a k-point where that band lies 0.38 eV higher. None gave a settled structure with those electrons localised in the gap. A DX centre isn't ruled out.", "These further numbers aren't settled. A state at a charge of 0 isn't counted, since some of the charge is in a band. If it is counted, then by HSE06's own states, at +1 and 0, (+1/0) lies 0.29 eV inside the conduction band. The energy of so spread an electron depends on the cell. At its one k-point, the perfect crystal's lowest empty level lies 0.54 eV above the conduction-band bottom, and the electron gains up to 0.10 eV by exchange with itself.", "A shallow level's depth isn't the hybrid's own, since the model takes its mass and permittivity from the study in r²SCAN. HSE06 often makes so wide a gap too narrow, by a few tenths of an eV or, in the widest, by over 2 eV, so levels may lie further from one edge or both than is given, and one just inside the true gap may be missed.", "The remaining notes are on the crystal's structure and ground state.", "Another structure of this formula, one from Alexandria in space group R-3m, lies 10 meV per atom below the crystal."], "on_the_method": {"known_error": "Twenty donors' levels were 0.13 eV from measured ones on average, but the eight deeper than 0.1 eV were 0.3 off and the worst 1.2."}}, "run_times": {"this_property": ["Our DFT code, r²SCAN single point, 2 runs (8 atoms): 6 s (50 k-points) and 8 s (243 k-points) on 4 vCPUs (AMD EPYC).", "Our DFT code, r²SCAN single point with band energies, 4 runs (8 atoms): from 6 s (50 k-points, bands at 5 k-points) to 13 s (50 k-points, bands at 40 k-points) on 4 vCPUs (AMD EPYC), summing to 35 s.", "Our DFT code, HSE06 single point with band energies (8 atoms, 50 k-points, bands at 2 k-points): 43 s on 16 vCPUs (AMD EPYC).", "Our DFT code, r²SCAN DFPT Γ-point phonons, permittivity and Born charges with their ground state (8 atoms, 100 k-points, further k-points of its own for the field's response): 31 s on 16 vCPUs (AMD EPYC).", "pydefect, finite-size charge corrections, 11 runs: 2 s each on 4 vCPUs (AMD EPYC), summing to 22 s.", "Its runs, timed or not, include those on the perfect crystal, and the semilocal search for the defect's structures."]}}